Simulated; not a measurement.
{"formula": "La2MnN3", "space_group": "P1", "property": "magnetic ground state among collinear orders", "method": {"name": "r²SCAN", "program": "dft", "known_error": "On metals of V to Ni other than oxides and halides in our tests, it told rightly whether a magnet has a net moment or is an antiferromagnet in 82 of 96, made strong magnets' net moments 14% too large on average, and gave moments to 13 of 22 that have no magnetic order. Its competing phases and elements may have used any of our builds. Put on one zero, their energies agreed within 0.13 meV per atom in nine of ten, but about one magnetic run in fifty ended in another state."}, "notes": ["The moments are spins alone, and a site's is that within a sphere whose radius is about 0.4 of its atom's shortest bond.", "A label such as La1 counts that element's sites, in the structure's order.", "The polarisation is averaged over about 0.1 eV.", "r²SCAN can give a metal moments that are too large, or that the real one lacks, and can choose the wrong order."], "caution": "Some of these results are doubtful; see the notes after them.", "values": {"magnetic_order": "ferrimagnetic", "kind_of_order_is_decided_in_this_method": true, "net_moment_μB_per_formula_unit": 1.5, "magnetisation_T": 0.19, "site_moments_μB": {"La1": 0.06, "La4": 0.03, "La7": 0.04, "Mn1": 2.28, "Mn3": 2.6, "Mn4": 2.55, "Mn2": -3.07, "N6": -0.03, "N2": -0.11, "N4": 0.04, "N10": 0.03}, "spin_polarisation_at_fermi_level_percent": 100, "whole_band_gap_of_the_insulating_spin_eV": 0.43, "list_of_orders": [{"order": "spins opposed in none of the Mn–Mn pairs at 3.04 Å, none at 3.73 Å, none at 4.88 Å and all at 5.88 Å", "energy_meV_per_magnetic_atom": -35}, {"order": "spins opposed in none of the Mn–Mn pairs at 3.04 Å, none at 3.73 Å, all at 4.88 Å and all at 5.88 Å", "energy_meV_per_magnetic_atom": -33}, {"order": "spins opposed in none of the Mn–Mn pairs at 3.04 Å, none at 3.73 Å, all at 4.88 Å and none at 5.88 Å", "energy_meV_per_magnetic_atom": -32}, {"order": "the ground state's order (spins opposed in half of the Mn–Mn pairs at 3.04 Å, half at 3.73 Å, half at 4.88 Å and half at 5.88 Å)", "energy_meV_per_magnetic_atom": -21}, {"order": "spins opposed in all of the Mn–Mn pairs at 3.04 Å, all at 3.73 Å, all at 4.88 Å and none at 5.88 Å", "energy_meV_per_magnetic_atom": -5.3}, {"order": "parallel spins", "energy_meV_per_magnetic_atom": 0}]}, "structure": {"cell": {"a": 5.51, "b": 6.171, "c": 12.059, "alpha": 88.31, "beta": 86.34, "gamma": 63.71}, "sites": [["La", "1a", 0, 0, 0], ["La", "1a", 0.0623, 0.8098, 0.3008], ["La", "1a", 0.1856, 0.6155, 0.7128], ["La", "1a", 0.3832, 0.1917, 0.226], ["La", "1a", 0.484, 0.9992, 0.7918], ["La", "1a", 0.6062, 0.8147, 0.4956], ["La", "1a", 0.68, 0.6153, 0.0796], ["La", "1a", 0.9131, 0.1953, 0.5685], ["Mn", "1a", 0.302, 0.3992, 0.981], ["Mn", "1a", 0.3356, 0.41, 0.475], ["Mn", "1a", 0.7536, 0.4052, 0.3179], ["Mn", "1a", 0.7784, 0.3985, 0.8127], ["N", "1a", 0.0297, 0.4157, 0.3971], ["N", "1a", 0.0353, 0.4075, 0.8997], ["N", "1a", 0.1741, 0.7652, 0.5192], ["N", "1a", 0.175, 0.6008, 0.1058], ["N", "1a", 0.3822, 0.2104, 0.6165], ["N", "1a", 0.4509, 0.5723, 0.8973], ["N", "1a", 0.5032, 0.0676, 0.0135], ["N", "1a", 0.5615, 0.757, 0.2723], ["N", "1a", 0.6671, 0.1655, 0.3951], ["N", "1a", 0.707, 0.6065, 0.687], ["N", "1a", 0.8755, 0.2167, 0.1789], ["N", "1a", 0.916, 0.0597, 0.7835]], "relaxed_in": "r²SCAN", "starting_structure": "a calculated one from the Alexandria database"}, "ground_state": {"method": "r²SCAN", "program": "dft", "energy_above_hull_meV_per_atom": 9}, "notes_on_the_results": {"notes": ["By their coarse meshes of k-points, the list's energies can be several meV off.", "The crystal's relaxation began in space group C2/c with 24 atoms in the primitive cell, and didn't keep that symmetry.", "The crystal lies 9 meV per atom above another structure of this formula, one built by analogy with a form of Ce₂MnN₃, in space group Immm.", "Spins are opposed in all of the Mn2–Mn3 pairs at 2.88 Å and in none of the Mn1–Mn4 pairs at 3.21 Å. The pairs that N bridges at over 140° are Mn–N–Mn at 3.63 Å (176°), all parallel; and Mn–N–Mn at 3.84 Å (177°), all opposed.", "This is the lowest state found from 19 collinear starts. The list's distances and energies, per Mn, are from rougher runs with fewer k-points, on one structure from earlier in the search, far from the final one. With the two compared states relaxed and with the full k-points, this state lies 72 meV per Mn below parallel spins. The order that is lowest in the list ends 39 meV per Mn above this one. The list leaves out further states, from −4.7 up.", "This order ends lower than in the list, after a relaxation that shifts atoms by up to 0.20 Å.", "It is a half-metal, with its gap in the minority spin."]}}